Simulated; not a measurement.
{"formula": "Sr2PdPt4As3", "space_group": "P-4m2", "property": "relaxed structure and formation energy", "method": {"name": "r²SCAN", "program": "our DFT code", "known_error": "On compounds other than oxides and halides in our tests, it missed measured formation enthalpies by 0.06 eV per atom and volumes by 1.6% on average. Its competing phases and elements may have used any of our builds. Put on one zero, their energies agreed within 0.13 meV per atom in nine of ten, but about one magnetic run in fifty ended in another state."}, "notes": ["A learned potential took the relaxation's first steps, and DFT finished it. No distortion of lower symmetry was looked for, except any that an order of spins or orbitals brings, so the crystal may be unstable against one.", "The values with spin–orbit coupling rest on a further run, with no atom moved. All the others leave it out. In our tests on six compounds, our DFT code and VASP differed by 0.01 eV per atom on average in the coupling's effect on the formation energy.", "The hull is built from a list of measured and predicted phases of these elements, in the same method. Most of those were relaxed by a learned potential and then loosely by DFT, which in a few left the potential's cell as it was.", "In our tests the cohesive energies of 22 transition metals missed by 0.4 eV per atom on average, and a compound carries its elements' errors in proportion.", "The states at the Fermi level are averaged over about 0.1 eV.", "A label such as Pt1 counts that element's sites, in the structure's order.", "The formation energy is relative to fcc Sr (ferromagnetic in r²SCAN, unlike the real metal; the moments lower that metal by about 8 meV per Sr atom), fcc Pd (ferromagnetic in r²SCAN, unlike the real metal; the moments lower that metal by about 10 meV per Pd atom), fcc Pt and black As (not its usual form).", "Our list of phases has no other structure of this formula, so none was compared."], "structure": {"cell": {"a": 4.45, "c": 10.038}, "sites": [["Sr", "2g", 0, 0.5, 0.2428], ["Pd", "1a", 0, 0, 0], ["Pt", "1c", 0.5, 0.5, 0.5], ["Pt", "1d", 0, 0, 0.5], ["Pt", "2g", 0, 0.5, 0.8651], ["As", "1b", 0.5, 0.5, 0], ["As", "2g", 0, 0.5, 0.6257]], "relaxed_in": "r²SCAN", "before_relaxation": {"source": "a calculated one from the Alexandria database", "space_group": "P-4m2", "cell": {"a": 4.468, "c": 10.202}, "sites": [["Sr", "2g", 0, 0.5, 0.2427], ["Pd", "1a", 0, 0, 0], ["Pt", "1c", 0.5, 0.5, 0.5], ["Pt", "1d", 0, 0, 0.5], ["Pt", "2g", 0, 0.5, 0.8632], ["As", "1b", 0.5, 0.5, 0], ["As", "2g", 0, 0.5, 0.6256]]}}, "values": {"formation_energy_eV_per_atom": -0.756, "energy_above_hull_meV_per_atom": 103, "cohesive_energy_eV_per_atom": 4.66, "band_gap_eV": 0.0, "states_at_fermi_level_per_eV_per_atom": 0.46, "unenhanced_sommerfeld_coefficient_mJ_per_K2_per_mol_of_atoms": 1.08, "density_g_per_cm3": 10.75, "volume_Å3_per_atom": 19.88, "magnetic_order": "none", "formation_energy_with_spin_orbit_eV_per_atom": -0.732, "band_gap_with_spin_orbit_eV": 0.0, "states_at_fermi_level_with_spin_orbit_per_eV_per_atom": 0.47, "dimensions_of_bonding": 3, "is_polar": false, "nearest_neighbours_Å": {"Pt–As": 2.4, "Pd–Pt": 2.61, "Sr–Pd": 3.3}, "neighbours": {"Sr": "2 Pd at 3.30 Å, 6 As (2 at 3.30 and 4 at 3.41 Å) and 8 Pt (4 at 3.33 and 4 at 3.41 Å) [SrAs₆ trigonal prism; 1 more As at 3.84 Å]", "Pd": "4 Pt at 2.61 Å, 4 As at 3.15 Å and 4 Sr at 3.30 Å", "Pt1 and Pt2": "4 As at 2.56 Å, 4 Pt at 3.15 Å and 4 Sr at 3.41 Å [PtAs₄ tetrahedron, angles 104 to 121°]", "Pt3": "3 As (1 at 2.40 and 2 at 2.61 Å), 2 Pd at 2.61 Å and 4 Sr at 3.33 Å", "As1": "4 Pt at 2.61 Å, 4 Pd at 3.15 Å and 4 Sr at 3.30 Å", "As2": "5 Pt (1 at 2.40 and 4 at 2.56 Å) and 4 Sr at 3.41 Å"}, "lowest_mixture_of_other_formulas": [{"formula": "SrPtAs", "space_group": "I4_1md", "share_of_atoms": 0.3, "formation_energy_eV_per_atom": -1.164, "structure_is_from": "Alexandria"}, {"formula": "Sr2Pt8As", "space_group": "Amm2", "share_of_atoms": 0.3, "formation_energy_eV_per_atom": -0.712, "structure_is_by_analogy": true}, {"formula": "SrPt4As6", "space_group": "C2/c", "share_of_atoms": 0.225, "formation_energy_eV_per_atom": -0.769, "structure_is_from": "the Materials Project"}, {"formula": "SrPd4As2", "space_group": "P4_2/mnm", "share_of_atoms": 0.175, "formation_energy_eV_per_atom": -0.703, "structure_is_from": "Alexandria"}], "energy_above_that_mixture_meV_per_atom": 103}, "notes_on_the_results": {"notes": ["Through its 6 As, Sr shares faces with 2 Sr, edges with 2 Sr, 2 Pd and 9 Pt, and corners with 8 Sr (Sr–As–Sr 123 to 134°), 4 Pd and 10 Pt. Through its 4 As, Pd shares edges with 4 Sr, 4 Pd and 4 Pt, and corners with 8 Sr, 4 Pd (Pd–As–Pd 180°) and 8 Pt. Through their 4 As, Pt1 and Pt2 each share edges with 4 Sr and 4 Pt, and corners with 8 Sr and 8 Pt (Pt–As–Pt 120 to 121°). Through its 3 As, Pt3 shares edges with 5 Sr and 2 Pd, and corners with 2 Sr, 4 Pd and 10 Pt (Pt–As–Pt 106 to 120°).", "No lower state came from starting with parallel spins."]}, "run_times": {"relaxation_and_ground_state": ["The learned potential PET-MAD, first guess at the structure, which DFT may not use (10 atoms): 13 s on 4 vCPUs (AMD EPYC).", "Our DFT code, r²SCAN single point, 5 runs (10 atoms): from 21 s (192 k-points, light settings) to 48 s (432 k-points) on 4 vCPUs (Intel Xeon), summing to 2.9 min.", "Our DFT code, r²SCAN relaxation (10 atoms, 196 k-points, 6 steps): 24 s on 16 vCPUs (Intel Xeon).", "Our DFT code, r²SCAN single point with band energies (10 atoms, 256 k-points, bands at 115 k-points): 32 s on 16 vCPUs (Intel Xeon).", "Our DFT code, r²SCAN single point with density of states (10 atoms, 147 k-points, 1,176-point k-mesh for the density of states): 22 s on 16 vCPUs (Intel Xeon).", "Our DFT code, r²SCAN+SOC single point with density of states (10 atoms, 147 k-points, 1,176-point k-mesh for the density of states): 62 s on 16 vCPUs (Intel Xeon).", "Together these used 50 vCPU-minutes."]}}